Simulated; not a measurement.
{"formula": "TlGa5I6", "space_group": "C2/m", "property": "electric field gradients and quadrupole couplings", "method": {"name": "r²SCAN+rVV10", "program": "dft", "known_error": "In our tests on 74 crystals, 83 quadrupole couplings of various elements lay typically 10% from the measured ones, and within 25% four times in five, though small ones can be far off."}, "notes": ["The gradients are for atoms at rest. Vzz is the tensor's principal value of largest size. A coupling is the size of eQVzz/h, for the isotope's tabulated quadrupole moment Q (Stone, IAEA, INDC(NDS)-0833, 2021). A site's number counts its element's sites in the structure's order.", "Spin–orbit coupling is left out, which can move the gradients at and beside Tl and I. In our tests it moved some heavy elements' by next to nothing, and Bi's in Bi₂Se₃ by over half.", "We haven't compared a gradient at Tl with measurement, so the known error doesn't cover it.", "The remaining notes are on the crystal's structure and ground state.", "Without spin–orbit coupling, the gap in r²SCAN+rVV10 of a halide of Tl or Pb is typically about 10% too narrow."], "caution": "Some of these results are doubtful; see the notes after them.", "values": {"sites": {"Tl": {"Vzz_1e21_V_per_m2": -1.69, "asymmetry": 0.19}, "Ga1": {"Vzz_1e21_V_per_m2": -1.01, "asymmetry": 0.49, "isotope": "69Ga", "quadrupole_coupling_size_MHz": 4.17, "highest_NQR_line_MHz": 2.17}, "Ga2": {"Vzz_1e21_V_per_m2": 0.34, "asymmetry": 0.57, "isotope": "69Ga", "quadrupole_coupling_size_MHz": 1.41, "highest_NQR_line_MHz": 0.741}, "Ga3": {"Vzz_1e21_V_per_m2": 0.62, "asymmetry": 0.1, "isotope": "69Ga", "quadrupole_coupling_size_MHz": 2.57, "highest_NQR_line_MHz": 1.29}, "I1": {"Vzz_1e21_V_per_m2": -0.87, "asymmetry": 0.82, "Vzz_axis": "along its bonds to Ga and Tl", "isotope": "127I", "quadrupole_coupling_size_MHz": 14.5, "highest_NQR_line_MHz": 3.95}, "I2": {"Vzz_1e21_V_per_m2": 0.52, "asymmetry": 0.27, "Vzz_axis": "at 63° to its shortest bond (to Ga)", "isotope": "127I", "quadrupole_coupling_size_MHz": 8.58, "highest_NQR_line_MHz": 2.54}}}, "structure": {"cell": {"a": 8.085, "b": 13.905, "c": 8.051, "beta": 109.32}, "sites": [["Tl", "2a", 0, 0, 0], ["Ga", "2d", 0, 0.5, 0.5], ["Ga", "4g", 0, 0.3329, 0], ["Ga", "4h", 0, 0.1636, 0.5], ["I", "4i", 0.2653, 0, 0.7502], ["I", "8j", 0.2394, 0.327, 0.74]], "relaxed_in": "r²SCAN+rVV10", "starting_structure": "a calculated one from the Alexandria database"}, "ground_state": {"method": "r²SCAN+rVV10", "program": "dft", "energy_above_hull_meV_per_atom": 117, "magnetic_order": "none"}, "notes_on_the_results": {"notes": ["By Löwdin's projections, I1's p orbital along the axis of Vzz holds 1.70 electrons, and the two across it 1.70 each on average; I2's p orbital along the axis of Vzz holds 1.70 electrons, and the two across it 1.71 each on average. These counts move charge from anions to cations, so they compare only between sites with like neighbours, and to about 0.03 electron. In our tests an imbalance of under 0.2 electron followed the gradient poorly.", "Where the asymmetry is near 1, Vzz's sign and axis say little."]}, "run_times": {"this_property": ["r²SCAN+rVV10 single point with electric field gradients (12 atoms, 96 k-points): 13 s on 16 vCPUs (Intel Xeon).", "r²SCAN+rVV10 single point (12 atoms, 96 k-points): 18 s on 16 vCPUs (Intel Xeon).", "Together these used 8.3 vCPU-minutes."]}}